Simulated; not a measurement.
{"formula": "Sr2IrTaO6", "space_group": "C2/m", "property": "dielectric response", "method": {"name": "r²SCAN perturbation theory, at 0 K", "program": "dft", "known_error": "In our tests against measurements, in r²SCAN, electronic permittivities over 5, in transition metals' compounds, were typically 16% too high (12 crystals), and static ones under 20 in those compounds were 13% off (10, mostly measured at room temperature)."}, "notes": ["The indices and the reflectance, at normal incidence, hold well below the gap and above the vibrations, and the polarisability is by Clausius and Mossotti's relation. A single permittivity is a mean over directions, and the single index and the reflectance follow from the mean electronic permittivity. The principal indices are listed lowest first, and the birefringence is their spread.", "Tensors have x along a and y in the plane of a and b, and a Born tensor is that of the atom at its site's listed position, with a row for each direction of the field. An element's sites are numbered in the structure's order.", "The listed frequencies are harmonic, at Γ and transverse, with each degenerate set given once. Stability away from Γ wasn't calculated.", "The values leave out spin–orbit coupling.", "The remaining notes are on the crystal's structure and ground state.", "In our tests on compounds of Rh, Ir, Pd, Pt or Au with oxygen or a halogen, the gap in r²SCAN was typically 30 to 50% narrower than HSE06's, which may itself be too wide.", "With spin–orbit coupling a gap in r²SCAN is usually too narrow, so it needn't be nearer the real one than the gap without."], "caution": "Some of these results are doubtful; see the notes after them.", "values": {"static_permittivity": 19.3, "electronic_permittivity": 5.72, "ionic_permittivity": 13.6, "refractive_index": 2.39, "principal_refractive_indices": [2.385, 2.389, 2.4], "birefringence": 0.015, "reflectance_below_the_gap": 0.168, "electronic_polarisability_Å3_per_formula_unit": 18.4, "static_permittivity_tensor": [[18.5, 0, 1.3], [0, 20.8, 0], [1.3, 0, 18.7]], "electronic_permittivity_tensor": [[5.73, 0, -0.03], [0, 5.69, 0], [-0.03, 0, 5.74]], "born_charges_e": [{"site": "Sr", "mean": 2.63, "tensor": [[2.61, 0, -0.07], [0, 2.64, 0], [-0.02, 0, 2.64]]}, {"site": "Ir", "mean": 1.98, "tensor": [[2.05, 0, -0.34], [0, 1.84, 0], [0.33, 0, 2.06]]}, {"site": "Ta", "mean": 8.16, "tensor": [[8.11, 0, -0.92], [0, 8.12, 0], [0.89, 0, 8.25]]}, {"site": "O1", "mean": -2.57, "tensor": [[-3.92, 0, -1.11], [0, -1.42, 0], [-1.67, 0, -2.39]]}, {"site": "O2", "mean": -2.56, "tensor": [[-1.88, -0.93, 0.91], [-0.72, -3.1, 1.52], [0.54, 1.32, -2.71]]}], "infrared_active_frequencies_cm-1": [119, 124, 142, 224, 228, 228, 280, 284, 317, 339, 346, 354, 602, 602, 616], "permittivity_that_each_adds": [2.57, 2.08, 1.28, 0.46, 0.51, 0.54, 0.18, 0.16, 0.85, 0.75, 0.45, 1.21, 0.92, 0.87, 0.81], "other_optical_frequencies_cm-1": [53, 79, 132, 134, 140, 194, 370, 388, 390, 756, 759, 843], "highest_polar_longitudinal_frequency_cm-1": 766}, "structure": {"cell": {"a": 9.76, "b": 5.602, "c": 5.682, "beta": 125.62}, "sites": [["Sr", "4i", 0.2514, 0, 0.7546], ["Ir", "2a", 0, 0, 0], ["Ta", "2d", 0, 0.5, 0.5], ["O", "4i", 0.2545, 0, 0.3111], ["O", "8j", 0.0298, 0.2529, 0.7742]], "relaxed_in": "r²SCAN", "starting_structure": "a calculated one, made by putting other elements into a structure from the Materials Project or the Crystallography Open Database and relaxing it with the learned potential PET-OMat"}, "ground_state": {"method": "r²SCAN", "program": "dft", "energy_above_hull_meV_per_atom": 11, "magnetic_order": "none"}, "notes_on_the_results": {"notes": ["The k-mesh may be coarse for the vibrations. It wasn't refined further, since a small error in their forces would change the static permittivity by under 4%.", "Of the 13.6 that the ions add to the mean permittivity, 2.57 comes from the vibration at 119 cm⁻¹ (kinetic energy 71% Sr and 16% Ir), 2.08 from that at 124 cm⁻¹ (72% Sr and 16% Ir) and 1.28 from that at 142 cm⁻¹ (71% Sr and 18% Ir). The polar vibrations' mean frequency, weighted by what each adds and taken over inverse squares, is 175 cm⁻¹.", "The lowest optical vibration's kinetic energy is 100% O, and the highest one's 100% O.", "The structure's symmetry forbids piezoelectricity."]}, "run_times": {"this_property": ["r²SCAN DFPT Γ-point phonons, permittivity and Born charges with their ground state (10 atoms, 5×5×5 k-mesh, further k-points of its own for the field's response): 34 s on 16 vCPUs (AMD EPYC)."]}}